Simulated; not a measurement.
{"formula": "Ca2MgPd4Si3", "space_group": "P-4m2", "property": "plasma frequency and Fermi velocity", "method": {"name": "r²SCAN", "program": "The DFT code and BoltzTraP2 26.3.1", "known_error": "In our tests on 28 metals, its plasma frequencies missed the measured ones by 13% in the median and were mostly too high, most of all in the magnets Fe and FeSn, at 1.7 and 2.6 times the measured."}, "notes": ["BoltzTraP2 interpolated the bands from 288 irreducible k-points. The sums over the Fermi surface are at 300 K, without spin–orbit coupling. The plasma frequency is Drude's, unscreened. All electrons are taken to have one mean free path λ, which isn't calculated. Correlations that make electrons heavier are left out."], "values": {"plasma_frequency_eV": 4.74, "rms_fermi_velocity_1e5_m_per_s": 5.59, "resistivity_times_mean_free_path_1e-16_ohm_m2": 12.8, "lowest_plasma_frequency_eV": 3.99, "highest_plasma_frequency_eV": 5.08, "resistivity_times_mean_free_path_along_best_axis_1e-16_ohm_m2": 10.8, "resistivity_times_mean_free_path_along_worst_axis_1e-16_ohm_m2": 20.0}, "structure": {"cell": {"a": 4.207, "c": 10.225}, "sites": [["Ca", "2g", 0, 0.5, 0.2571], ["Mg", "1a", 0, 0, 0], ["Pd", "1c", 0.5, 0.5, 0.5], ["Pd", "1d", 0, 0, 0.5], ["Pd", "2g", 0, 0.5, 0.8567], ["Si", "1b", 0.5, 0.5, 0], ["Si", "2g", 0, 0.5, 0.6236]], "relaxed_in": "r²SCAN", "starting_structure": "a calculated one from the Alexandria database"}, "ground_state": {"method": "r²SCAN", "program": "dft", "energy_above_hull_meV_per_atom": 39, "magnetic_order": "none"}, "notes_on_the_results": {"notes": ["The plasma frequency is 5.08 eV in the ab plane and 3.99 along c, with a root mean square of 4.74. On their own k-mesh, these sums have 0.50 states per eV and atom at the Fermi level.", "The resistivity times λ is 10.8 × 10⁻¹⁶ Ω m² in the ab plane and 20.0 along c, with a harmonic mean of 12.8."]}, "run_times": {"this_property": ["r²SCAN single point with band energies (10 atoms, 256 k-points, bands at 50 k-points): 24 s on 4 vCPUs (AMD EPYC).", "r²SCAN single point with band energies, 4 runs (10 atoms, 256 k-points): from 13 s (bands at 126 k-points) to 36 s (bands at 320 k-points) on 16 vCPUs (AMD EPYC), summing to 85 s.", "BoltzTraP2, band interpolation and Boltzmann transport, 3 runs (10 atoms, 8 bands): from 5 s (50 irreducible k-points) to 8 s (288 irreducible k-points) on 4 vCPUs (AMD EPYC), summing to 18 s.", "Together these used 25 vCPU-minutes."]}}